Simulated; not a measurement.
{"formula": "Cs2U2PuTe6", "space_group": "C2/m", "property": "magnetic ordering temperature, exchange couplings and magnons", "method": {"name": "r²SCAN linear response, with a classical Monte Carlo", "program": "The DFT code and UppASD 6.0.2", "known_error": "Our tests had too few crystals with such spins to give its error."}, "notes": ["These values belong to the calculated collinear order, which may well not be the real one, and another order would have others.", "Because of the f moments of Pu and U, none of the figures below is given as a value.", "The spins are turned slightly, with all the electrons free to relax, and the energy is mapped on E = −Σ J e·e over pairs of unit vectors, so a positive J favours parallel spins.", "The response is on a k-mesh of 192 points, with 122 empty bands and a smearing of 0.1 eV.", "The Curie–Weiss temperature is much rougher than an ordering temperature, and can have the wrong sign where couplings compete.", "The remaining notes are on the crystal's structure and ground state.", "A partly filled 5f shell has several states in r²SCAN, and a calculation can end in one that is up to 0.1 eV per atom above the lowest, with another gap and another ranking of the magnetic orders.", "The ground state's moments on uranium and plutonium are the spins alone, without the orbital moments that spin–orbit coupling brings. The real moments on uranium and plutonium, and their order, may be quite different, or they may vanish.", "The ground state's two gaps alone don't show whether spin–orbit coupling has inverted the bands.", "r²SCAN+rVV10 can choose the wrong magnetic order, or give one to a crystal that really has none."], "caution": "Some of these results are doubtful; see the notes after them.", "structure": {"cell": {"a": 7.875, "b": 13.448, "c": 9.385, "beta": 105.97}, "sites": [["Cs", "4g", 0, 0.1654, 0], ["U", "4h", 0, 0.3327, 0.5], ["Pu", "2c", 0, 0, 0.5], ["Te", "4i", 0.2763, 0, 0.309], ["Te", "8j", 0.232, 0.1678, 0.6927]], "relaxed_in": "r²SCAN+rVV10", "starting_structure": "a calculated one from the Alexandria database"}, "values": {"curie_temperature_K": null}, "ground_state": {"method": "r²SCAN+rVV10", "program": "dft", "energy_above_hull_meV_per_atom": 8, "magnetic_order": "ferromagnetic", "kind_of_order_is_decided_in_this_method": false}, "notes_on_the_results": {"notes": ["In this calculation it is an insulator, with a gap of 0.10 eV. That is judged on a k-mesh, between whose points so narrow a gap may close. Its spins are U 2.48 and Pu 5.02 μB, with what they induce around them. Spin–orbit coupling is left out, and the functional describes the f moments of Pu and U badly, so what follows may be far from the truth.", "The chief couplings in meV, each with the first atom's number of such neighbours: U–Pu +4.8 (1 at 4.47 Å), +3.6 (2 at 4.54 Å); U–U +33.8 (1 at 4.50 Å), +10.1 (2 at 4.52 Å).", "All of one atom's couplings add up to: U +66.8, Pu +24.2 meV. The model fades them out between 7 and 14 Å, and each sum is of the faded ones, though the chief couplings are given whole.", "In the model this order is stable against every small turn, so no spiral, canting or other order lies lower.", "In a classical Monte Carlo (UppASD) it orders at 82 K, against 230 K in mean field. In one direction its order has next to no stiffness, since its layers or chains are hardly coupled or since couplings cancel, and a lone layer or chain of such spins never quite orders. So the Monte Carlo's figure is only an estimate: the temperature at which the order spreads across the finite sample that was simulated, or across one of its layers. Whether and where the real crystal orders would depend on its anisotropy and on quantum fluctuations, which are left out. The Curie–Weiss temperature is +131 K for these classical spins.", "Magnons, by UppASD's linear spin-wave theory without anisotropy: their band is 98 meV wide, and the stiffness D of ħω = Dq² is 16 meV Å², the geometric mean of three principal values that run from 0.21 to 190. That is an exchange stiffness A of 0.14 pJ/m.", "With the same couplings, quantum spins that all had one S would have mean-field and Curie–Weiss temperatures (S + 1)/S times as large as these classical ones. But the model's moments differ in size, and if the real spins do too, no such factor holds.", "The remaining notes are on the crystal's structure and ground state.", "The magnetic order is undecided, since the lowest states are too close to rank with confidence.", "The magnetic order is in doubt, since the runs that ranked the orders may have filled the orbitals differently.", "In r²SCAN+rVV10, a gap as narrow as this crystal's is often half the real one, or less."]}, "run_times": {"this_property": ["r²SCAN single point (11 atoms, 32 k-points, spin-polarised, light settings): 4.0 min on 4 vCPUs (Intel Xeon).", "r²SCAN single point with exchange couplings (11 atoms, 192 k-points, spin-polarised): 46 min on 32 vCPUs (Intel Xeon).", "UppASD, classical Heisenberg Monte Carlo temperature scan with the model's ground state and spin waves (3 spins and 117 couplings per cell, supercells of some thousands of spins): 27 s on 16 vCPUs (Intel Xeon).", "Together these used 25 vCPU-hours."]}}